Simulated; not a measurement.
{"material": "amorphous Mg₀.₅Zn₀.₅O₀.₇₃N₀.₁₈ on 4H-SiC", "family": "amorphous insulators on GaN and silicon carbide", "design": {"channel": "4H-SiC", "host": "Mg", "guest": "Zn", "share": 0.5, "nitrogen": 0.2}, "what": "one cell of amorphous Mg₀.₅Zn₀.₅O₀.₇₃N₀.₁₈", "formula": "Mg37Zn37N14O53", "method": "Quenched from the melt with the learned potential PET-MAD, which also gave the vibrations, and relaxed with its cell in r²SCAN (our DFT code). The gap with vibrations is from one snapshot, so its difference from the gap at rest is noisy. A gap is at Γ. It passes over one filled level for every 20 anions, and up to as many empty ones that are spread over fewer than ten atoms. The optical permittivity is from r²SCAN in VASP.", "check_against_measurements": {"summary": "Barriers for holes were compared with 18 photoemission values from three groups, mostly of simple oxides on GaN. A change of insulator within one group's values was 0.63 eV off, against 1.03 eV for predicting no change, but among the metal oxides alone it was hardly better than predicting no change. Barriers for electrons failed the same check (1.6 eV off, no better than no change), and oxynitrides, the interface's own dipole and the other properties are unchecked.", "properties": {"barrier for holes": {"bar": "missed, with an error in a change of 0.63 eV, where 0.5 was allowed and predicting no change gives 1.03", "least_change_taken_as_resolved": "0.65 eV"}}, "failed": {"barrier for electrons": "an error in a change of 1.63 eV, against a bar of 0.50 and 1.60 for predicting no change"}}, "known_limit": "Against 12 measured cases on GaN and SiC, ten of this method's conduction edges were within about 0.8 eV, as often high as low. MgO's was about 3 eV too low, and that of an oxide of Al and Ti 1.5 eV too high. So a change in the barrier for electrons between insulators was no better than predicting none.", "caveats": ["By our own rule, a cell is partly crystallised if its cations' strongest Bragg peak is over half a perfect crystal's. Glassy ones have 0.15 to 0.4 of it, and some lie between.", "The hybrid's gaps of these glasses can miss those of real films by about 2 eV either way. Silica's is 9.9 eV against a measured 8.9 (Afanas'ev and Stesmans, 2000), and MgO's barriers on GaN are 2.3 eV for holes and 0.1 for electrons, against a measured 1.2 and 2.8 (Supardan and colleagues, 2019)."], "quench_ps": 15.3, "partly_crystallised": false, "density_g_cm3": 4.084, "optical_permittivity_zz": 3.998, "gap_ev": {"r2scan": 1.419, "hse06": 2.302, "dielectric_dependent_pbe0": 3.019, "dielectric_dependent_pbe0_with_vibrations": 3.069}, "cations": {"Mg": {"anions_around": 4.297, "median_bond_angstrom": 2.012}, "Zn": {"anions_around": 3.514, "median_bond_angstrom": 1.971}}, "largest_force_left_ev_angstrom": 0.036, "structure_from_learned_potential": {"lattice_angstrom": [[12.161, 0.0, 0.0], [0.0, 12.161, 0.0], [0.0, 0.0, 12.161]], "sites_fractional": [["O", 0.6407, 0.5131, 0.4273], ["O", 0.9086, 0.563, 0.0725], ["O", 0.2512, 0.2386, 0.6863], ["O", 0.2753, 0.3481, 0.1749], ["Zn", 0.5165, 0.4014, 0.8548], ["Mg", 0.2664, 0.4691, 0.4369], ["N", 0.3838, 0.4846, 0.8081], ["Mg", 0.4342, 0.3528, 0.1658], ["Mg", 0.9911, 0.4407, 0.0055], ["N", 0.7777, 0.2737, 0.5072], ["O", 0.9758, 0.6948, 0.2793], ["Zn", 0.9365, 0.2874, 0.5189], ["O", 0.4145, 0.1575, 0.1184], ["Mg", 0.028, 0.8422, 0.3185], ["Zn", 0.1722, 0.6002, 0.951], ["N", 0.2867, 0.7303, 0.6389], ["O", 0.6924, 0.7552, 0.4202], ["O", 0.0564, 0.125, 0.7795], ["Mg", 0.6492, 0.2943, 0.6131], ["Zn", 0.1014, 0.0202, 0.1137], ["O", 0.526, 0.942, 0.2919], ["Mg", 0.1046, 0.631, 0.3561], ["Mg", 0.5276, 0.5076, 0.5402], ["Zn", 0.1789, 0.8847, 0.5133], ["Mg", 0.2392, 0.0006, 0.3006], ["Zn", 0.7949, 0.5413, 0.1832], ["Zn", 0.925, 0.6805, 0.6464], ["Zn", 0.3354, 0.0427, 0.0538], ["N", 0.2581, 0.7302, 0.9114], ["O", 0.8224, 0.1919, 0.7776], ["O", 0.7722, 0.726, 0.9226], ["Mg", 0.1463, 0.6686, 0.5741], ["Zn", 0.5396, 0.5184, 0.056], ["Zn", 0.056, 0.0592, 0.6145], ["Zn", 0.7729, 0.2406, 0.3474], ["O", 0.8598, 0.9523, 0.8821], ["Mg", 0.3108, 0.8883, 0.8937], ["O", 0.4739, 0.188, 0.8249], ["O", 0.6467, 0.1345, 0.6583], ["O", 0.1619, 0.1357, 0.2356], ["Zn", 0.6764, 0.6998, 0.054], ["Zn", 0.6062, 0.4062, 0.3034], ["O", 0.1416, 0.9013, 0.2163], ["O", 0.5022, 0.2827, 0.3032], ["Mg", 0.7933, 0.4499, 0.4425], ["Zn", 0.8638, 0.9011, 0.4999], ["Zn", 0.4035, 0.8455, 0.2743], ["Mg", 0.0022, 0.6737, 0.1259], ["O", 0.3041, 0.8737, 0.398], ["O", 0.4874, 0.9074, 0.5486], ["Mg", 0.2873, 0.2322, 0.2849], ["Mg", 0.6129, 0.6388, 0.3278], ["N", 0.6081, 0.6257, 0.6561], ["O", 0.4869, 0.3699, 0.0125], ["O", 0.056, 0.6236, 0.6986], ["O", 0.2489, 0.2485, 0.9493], ["N", 0.8056, 0.2532, 0.0025], ["Zn", 0.1606, 0.1226, 0.9022], ["O", 0.4987, 0.5103, 0.2139], ["Mg", 0.5649, 0.8472, 0.418], ["O", 0.9516, 0.4116, 0.4093], ["Zn", 0.6988, 0.1399, 0.0574], ["N", 0.6541, 0.3629, 0.7808], ["Mg", 0.0233, 0.4851, 0.7773], ["O", 0.052, 0.8496, 0.7721], ["Mg", 0.805, 0.1394, 0.6286], ["Mg", 0.6978, 0.9156, 0.9155], ["Zn", 0.6562, 0.5051, 0.7315], ["Mg", 0.9995, 0.4884, 0.5392], ["Zn", 0.8944, 0.8119, 0.9562], ["N", 0.2058, 0.027, 0.5603], ["O", 0.3777, 0.5545, 0.5206], ["Mg", 0.5076, 0.1171, 0.2544], ["O", 0.8938, 0.464, 0.8654], ["O", 0.0578, 0.1882, 0.4973], ["Zn", 0.9105, 0.2004, 0.1098], ["Mg", 0.4779, 0.8034, 0.0458], ["Mg", 0.4399, 0.2587, 0.4534], ["O", 0.4706, 0.7139, 0.3582], ["Mg", 0.6527, 0.1833, 0.8156], ["Mg", 0.904, 0.9041, 0.7321], ["Zn", 0.4117, 0.2301, 0.9675], ["O", 0.9043, 0.0132, 0.6112], ["Zn", 0.0897, 0.8955, 0.9146], ["N", 0.1235, 0.461, 0.9062], ["Zn", 0.2606, 0.398, 0.8719], ["O", 0.8307, 0.7989, 0.6244], ["Zn", 0.384, 0.6243, 0.8953], ["Zn", 0.3657, 0.0115, 0.4791], ["Mg", 0.1583, 0.2629, 0.093], ["Mg", 0.9148, 0.1143, 0.8821], ["Mg", 0.809, 0.3337, 0.8479], ["N", 0.7627, 0.3969, 0.2538], ["O", 0.2481, 0.5642, 0.3037], ["O", 0.3685, 0.9678, 0.7662], ["Mg", 0.7314, 0.6728, 0.549], ["Zn", 0.5445, 0.037, 0.6133], ["O", 0.6346, 0.8538, 0.0599], ["O", 0.6422, 0.0686, 0.9287], ["O", 0.4179, 0.1389, 0.573], ["O", 0.1529, 0.6245, 0.1103], ["O", 0.0308, 0.1388, 0.0234], ["O", 0.8558, 0.5674, 0.5523], ["O", 0.4308, 0.9384, 0.9832], ["Mg", 0.3592, 0.711, 0.4747], ["Mg", 0.1825, 0.4789, 0.1784], ["O", 0.2857, 0.3087, 0.4293], ["Mg", 0.9387, 0.3628, 0.2614], ["Mg", 0.2052, 0.782, 0.0982], ["Zn", 0.0401, 0.1596, 0.3419], ["O", 0.5049, 0.349, 0.5729], ["Mg", 0.5017, 0.0156, 0.8599], ["Zn", 0.6019, 0.7515, 0.7388], ["O", 0.0493, 0.3772, 0.1445], ["O", 0.6962, 0.5117, 0.0365], ["Zn", 0.1738, 0.7414, 0.7705], ["O", 0.3602, 0.762, 0.1516], ["Zn", 0.0966, 0.2661, 0.7201], ["O", 0.1341, 0.5429, 0.4872], ["N", 0.8796, 0.9149, 0.3463], ["O", 0.3636, 0.1009, 0.3446], ["N", 0.2022, 0.9853, 0.9827], ["Zn", 0.2876, 0.0776, 0.6918], ["Zn", 0.813, 0.7735, 0.3044], ["O", 0.0957, 0.7705, 0.4571], ["O", 0.0118, 0.3757, 0.6549], ["Zn", 0.6374, 0.9522, 0.1752], ["O", 0.0251, 0.8063, 0.0345], ["Mg", 0.3834, 0.6227, 0.2418], ["Mg", 0.2176, 0.2032, 0.5264], ["O", 0.7204, 0.6789, 0.2102], ["Zn", 0.821, 0.0428, 0.2766], ["Zn", 0.7418, 0.3604, 0.0957], ["N", 0.6822, 0.0983, 0.2099], ["O", 0.5915, 0.8867, 0.7954], ["N", 0.9075, 0.187, 0.2669], ["O", 0.5129, 0.6592, 0.9844], ["Mg", 0.8123, 0.5714, 0.9428], ["Zn", 0.3552, 0.5778, 0.6794], ["Mg", 0.4167, 0.2637, 0.6872], ["Zn", 0.3833, 0.8512, 0.6623]]}, "structure_after_r2scan": {"lattice_angstrom": [[12.391, -0.183, -0.292], [-0.183, 11.922, 0.253], [-0.292, 0.253, 12.022]], "sites_fractional": [["O", 0.6442, 0.506, 0.4267], ["O", 0.8949, 0.5967, 0.0632], ["O", 0.2516, 0.2249, 0.6578], ["O", 0.267, 0.3587, 0.1577], ["Zn", 0.5227, 0.3755, 0.8547], ["Mg", 0.2717, 0.4613, 0.4368], ["N", 0.3948, 0.485, 0.8161], ["Mg", 0.4266, 0.3635, 0.1698], ["Mg", 0.9865, 0.4814, 0.0107], ["N", 0.7602, 0.2612, 0.4893], ["O", 0.9721, 0.6885, 0.2927], ["Zn", 0.911, 0.2566, 0.4724], ["O", 0.392, 0.1671, 0.1316], ["Mg", 0.0309, 0.8349, 0.3439], ["Zn", 0.1813, 0.6139, 0.9642], ["N", 0.3038, 0.7409, 0.6448], ["O", 0.7091, 0.7484, 0.4211], ["O", 0.0672, 0.1072, 0.7735], ["Mg", 0.6399, 0.2799, 0.6047], ["Zn", 0.0984, 0.0207, 0.1304], ["O", 0.5341, 0.9472, 0.2986], ["Mg", 0.0997, 0.6153, 0.3686], ["Mg", 0.5277, 0.5016, 0.5306], ["Zn", 0.21, 0.8557, 0.5456], ["Mg", 0.2266, 0.9941, 0.3487], ["Zn", 0.7897, 0.548, 0.1729], ["Zn", 0.9706, 0.6868, 0.5918], ["Zn", 0.3251, 0.0394, 0.0747], ["N", 0.2688, 0.7356, 0.9082], ["O", 0.8427, 0.2012, 0.7717], ["O", 0.7426, 0.7403, 0.8991], ["Mg", 0.1836, 0.6331, 0.5839], ["Zn", 0.5338, 0.5225, 0.0521], ["Zn", 0.0531, 0.049, 0.6026], ["Zn", 0.7454, 0.2313, 0.3188], ["O", 0.8415, 0.9572, 0.8615], ["Mg", 0.2984, 0.9017, 0.9028], ["O", 0.4547, 0.2133, 0.8365], ["O", 0.6551, 0.123, 0.6729], ["O", 0.1564, 0.1191, 0.2541], ["Zn", 0.6651, 0.7055, 0.0475], ["Zn", 0.6074, 0.4063, 0.2991], ["O", 0.1423, 0.8906, 0.2425], ["O", 0.5019, 0.2836, 0.303], ["Mg", 0.7944, 0.4458, 0.4385], ["Zn", 0.8616, 0.9018, 0.4968], ["Zn", 0.4076, 0.8515, 0.2857], ["Mg", 0.9926, 0.6984, 0.1359], ["O", 0.3183, 0.8635, 0.4132], ["O", 0.5086, 0.8827, 0.5495], ["Mg", 0.2821, 0.2226, 0.2622], ["Mg", 0.6189, 0.6383, 0.3259], ["N", 0.6128, 0.6257, 0.6513], ["O", 0.4934, 0.3668, 0.0223], ["O", 0.0801, 0.6262, 0.6995], ["O", 0.2366, 0.2534, 0.9311], ["N", 0.7899, 0.2615, 0.9887], ["Zn", 0.1578, 0.1115, 0.9107], ["O", 0.4955, 0.5181, 0.214], ["Mg", 0.5886, 0.8431, 0.4201], ["O", 0.945, 0.4059, 0.4023], ["Zn", 0.6899, 0.1498, 0.0567], ["N", 0.6601, 0.3529, 0.7742], ["Mg", 0.0343, 0.4933, 0.7872], ["O", 0.0522, 0.8474, 0.7862], ["Mg", 0.806, 0.1377, 0.6284], ["Mg", 0.6792, 0.9236, 0.903], ["Zn", 0.652, 0.4973, 0.7278], ["Mg", 0.0027, 0.4575, 0.5449], ["Zn", 0.865, 0.8259, 0.9594], ["N", 0.1855, 0.0148, 0.5284], ["O", 0.3804, 0.5606, 0.5233], ["Mg", 0.5045, 0.1208, 0.2557], ["O", 0.8988, 0.487, 0.8655], ["O", 0.0439, 0.1881, 0.488], ["Zn", 0.9058, 0.2056, 0.0902], ["Mg", 0.4716, 0.8129, 0.0499], ["Mg", 0.4312, 0.2419, 0.4463], ["O", 0.4854, 0.7135, 0.3654], ["Mg", 0.6905, 0.1844, 0.8239], ["Mg", 0.908, 0.8923, 0.7298], ["Zn", 0.3893, 0.243, 0.9782], ["O", 0.9004, 0.012, 0.6099], ["Zn", 0.0781, 0.8852, 0.9331], ["N", 0.131, 0.465, 0.9327], ["Zn", 0.261, 0.4188, 0.8687], ["O", 0.8535, 0.7854, 0.6181], ["Zn", 0.3839, 0.6296, 0.8921], ["Zn", 0.4098, 0.9951, 0.4725], ["Mg", 0.1451, 0.3125, 0.047], ["Mg", 0.9323, 0.1057, 0.8652], ["Mg", 0.8262, 0.3465, 0.8336], ["N", 0.7544, 0.3992, 0.2392], ["O", 0.2447, 0.5658, 0.3058], ["O", 0.3592, 0.9762, 0.7725], ["Mg", 0.7509, 0.6634, 0.5577], ["Zn", 0.5611, 0.0052, 0.6423], ["O", 0.631, 0.8642, 0.0577], ["O", 0.631, 0.0733, 0.9261], ["O", 0.4332, 0.1138, 0.5817], ["O", 0.1367, 0.6466, 0.1138], ["O", 0.0264, 0.1427, 0.0151], ["O", 0.8718, 0.5584, 0.5458], ["O", 0.4233, 0.956, 0.9928], ["Mg", 0.3971, 0.733, 0.4975], ["Mg", 0.1764, 0.4894, 0.1788], ["O", 0.2848, 0.3017, 0.4101], ["Mg", 0.9263, 0.3649, 0.2512], ["Mg", 0.2101, 0.797, 0.1309], ["Zn", 0.0321, 0.1532, 0.328], ["O", 0.4966, 0.3396, 0.5661], ["Mg", 0.4809, 0.0507, 0.8703], ["Zn", 0.6255, 0.7373, 0.7577], ["O", 0.0382, 0.3948, 0.143], ["O", 0.6865, 0.5244, 0.0201], ["Zn", 0.1735, 0.7451, 0.77], ["O", 0.3635, 0.7678, 0.1612], ["Zn", 0.1129, 0.2559, 0.7154], ["O", 0.1398, 0.5126, 0.4948], ["N", 0.8861, 0.9139, 0.3432], ["O", 0.3682, 0.0975, 0.3501], ["N", 0.1938, 0.9727, 0.0083], ["Zn", 0.2857, 0.0566, 0.6541], ["Zn", 0.8197, 0.7675, 0.3044], ["O", 0.0956, 0.7466, 0.4831], ["O", 0.024, 0.3744, 0.6848], ["Zn", 0.6365, 0.9581, 0.1771], ["O", 0.9849, 0.842, 0.0531], ["Mg", 0.3858, 0.6255, 0.2571], ["Mg", 0.1997, 0.202, 0.503], ["O", 0.7176, 0.6832, 0.2053], ["Zn", 0.8243, 0.043, 0.2713], ["Zn", 0.7258, 0.3679, 0.0776], ["N", 0.675, 0.1105, 0.2131], ["O", 0.5657, 0.881, 0.781], ["N", 0.9002, 0.191, 0.2534], ["O", 0.509, 0.6721, 0.9872], ["Mg", 0.7999, 0.5858, 0.9267], ["Zn", 0.3817, 0.5762, 0.6826], ["Mg", 0.4092, 0.2502, 0.6799], ["Zn", 0.4164, 0.8404, 0.7091]]}, "run_times": ["r²SCAN and HSE06 on the channel's crystal in our DFT code (8 atoms): 8 s on 16 vCPUs (Intel Xeon).", "melt, quench and vibrations of the glass with PET-MAD, 6 runs (141 atoms): 3,472 to 3,669 s each on 4 vCPUs (AMD EPYC).", "r²SCAN relaxation of the glass in our DFT code, 6 runs (141 atoms): 331 to 997 s each on 16 vCPUs (AMD EPYC, Intel Xeon).", "levels of the glass in our DFT code, once with HSE06 and twice with dielectric-dependent PBE0, 6 runs (141 atoms): 510 to 981 s each on 16 vCPUs (AMD EPYC, Intel Xeon).", "melt and quench of the insulator on the channel with PET-MAD, 10 runs (309 atoms): 770 to 2,402 s each on 16 vCPUs (AMD EPYC, Intel Xeon).", "r²SCAN relaxation of the stack in our DFT code, 10 runs (405 atoms): 262 to 805 s each on 16 vCPUs (AMD EPYC, Intel Xeon)."]}